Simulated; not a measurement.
{"formula": "Ti6CuSb2", "space_group": "P-62m", "property": "relaxed structure and formation energy", "method": {"name": "r²SCAN", "program": "dft", "known_error": "On compounds other than oxides and halides in our tests, it missed measured formation enthalpies by 0.06 eV per atom and volumes by 1.6% on average. Its competing phases and elements may have used any of our builds. Put on one zero, their energies agreed within 0.13 meV per atom in nine of ten, but about one magnetic run in fifty ended in another state."}, "notes": ["A learned potential took the relaxation's first steps, and DFT finished it. No distortion of lower symmetry was looked for, except any that an order of spins or orbitals brings, so the crystal may be unstable against one.", "The values with spin–orbit coupling rest on a further run, with no atom moved and the spins started along c. All the others leave it out.", "The hull is built from a list of measured and predicted phases of these elements, in the same method. Most of those were relaxed by a learned potential and then loosely by DFT, which in a few left the potential's cell as it was.", "In our tests the cohesive energies of 22 transition metals missed by 0.4 eV per atom on average, and a compound carries its elements' errors in proportion.", "The states at the Fermi level are averaged over about 0.1 eV.", "A label such as Ti1 counts that element's sites, in the structure's order.", "The formation energy is relative to ω-Ti (lower in r²SCAN than its usual form), fcc Cu and rhombohedral Sb.", "Our list of phases has no other structure of this formula, so none was compared."], "caution": "Some of these results are doubtful; see the notes after them.", "values": {"formation_energy_eV_per_atom": -0.396, "energy_above_hull_meV_per_atom": 22, "cohesive_energy_eV_per_atom": 4.52, "band_gap_eV": 0.0, "states_at_fermi_level_per_eV_per_atom": 0.75, "unenhanced_sommerfeld_coefficient_mJ_per_K2_per_mol_of_atoms": 1.78, "density_g_per_cm3": 6.21, "volume_Å3_per_atom": 17.65, "magnetic_order": "antiferromagnetic", "kind_of_order_is_decided_in_this_method": false, "net_moment_μB_per_formula_unit": 0.0, "formation_energy_with_spin_orbit_eV_per_atom": -0.396, "band_gap_with_spin_orbit_eV": 0.0, "states_at_fermi_level_with_spin_orbit_per_eV_per_atom": 0.75, "dimensions_of_bonding": 3, "is_polar": false, "nearest_neighbours_Å": {"Ti–Cu": 2.47, "Ti–Sb": 2.8}, "neighbours": {"Ti1": "4 Sb at 2.83 Å, 1 Cu at 2.84 Å and 6 Ti (4 at 3.05 and 2 at 3.17 Å)", "Ti2": "2 Cu at 2.47 Å (92° apart), 2 Sb at 2.80 Å and 8 Ti (2 at 2.98, 4 at 3.05 and 2 at 3.17 Å)", "Cu": "9 Ti (6 at 2.47 and 3 at 2.84 Å) [tricapped trigonal prism]", "Sb": "9 Ti (3 at 2.80 and 6 at 2.83 Å)"}, "shortest_distances_of_other_pairs_Å": {"Cu–Cu": 3.54, "Sb–Sb": 3.54}, "lowest_mixture_of_other_formulas": [{"formula": "Ti3Sb", "space_group": "Pm-3n", "share_of_atoms": 0.518, "formation_energy_eV_per_atom": -0.444, "structure_is_from": "the Materials Project"}, {"formula": "Ti10CuSb5", "space_group": "I422", "share_of_atoms": 0.296, "formation_energy_eV_per_atom": -0.546, "structure_is_by_analogy": true}, {"formula": "TiCu", "space_group": "P4/nmm", "share_of_atoms": 0.185, "formation_energy_eV_per_atom": -0.143, "structure_is_from": "the Materials Project"}], "energy_above_that_mixture_meV_per_atom": 22}, "structure": {"cell": {"a": 7.195, "c": 3.543}, "sites": [["Ti", "3f", 0.3951, 0, 0], ["Ti", "3g", 0.7608, 0, 0.5], ["Cu", "1a", 0, 0, 0], ["Sb", "2d", "1/3", "2/3", 0.5]], "relaxed_in": "r²SCAN", "before_relaxation": {"source": "a calculated one from the Open Quantum Materials Database", "space_group": "P-62m", "cell": {"a": 7.216, "c": 3.527}, "sites": [["Ti", "3f", 0.3928, 0, 0], ["Ti", "3g", 0.7599, 0, 0.5], ["Cu", "1a", 0, 0, 0], ["Sb", "2d", "1/3", "2/3", 0.5]]}}, "notes_on_the_results": {"notes": ["The relaxed crystal is itself among the listed phases, one from OQMD.", "The magnetic order is undecided, since the lowest states are too close to rank with confidence. Only some starts reach its moments, and DFT often gives such a metal moments that the real one lacks, so this one's may not be real."]}, "run_times": {"relaxation_and_ground_state": ["The learned potential PET-MAD, first guess at the structure, which DFT may not use (9 atoms): 13 s on 4 vCPUs (AMD EPYC).", "r²SCAN single point, 10 runs: from 10 s (9 atoms, 250 k-points, light settings) to 38 s (18 atoms, 5×5×5 k-mesh, spin-polarised, light settings) on 4 vCPUs (AMD EPYC), summing to 3.7 min.", "r²SCAN single point, 4 runs (18 atoms, spin-polarised): from 35 s (180 k-points, light settings) to 80 s (512 k-points) on 16 vCPUs (AMD EPYC), summing to 3.3 min.", "r²SCAN relaxation, 2 runs (9 atoms, 297 k-points, spin-polarised, 6 steps): 18 to 19 s each on 16 vCPUs (AMD EPYC).", "r²SCAN single point with band energies (18 atoms, 512 k-points, bands at 141 k-points, spin-polarised): 2.3 min on 16 vCPUs (AMD EPYC).", "r²SCAN single point with density of states (18 atoms, 4×4×4 k-mesh, 8×8×8 k-mesh for the density of states, spin-polarised): 46 s on 16 vCPUs (AMD EPYC).", "r²SCAN+SOC single point with density of states (18 atoms, 4×4×4 k-mesh, 8×8×8 k-mesh for the density of states): 95 s on 16 vCPUs (AMD EPYC).", "Together these used 2.5 vCPU-hours."]}}